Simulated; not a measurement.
{"formula": "MnRuAs", "space_group": "Pnma", "property": "electric field gradients and quadrupole couplings", "method": {"name": "r²SCAN", "program": "dft", "known_error": "In our tests on 74 crystals, none a known magnet or with a U, 83 quadrupole couplings lay typically 10% from the measured ones, but small ones can be far off, and in four salts with nearly degenerate d orbitals Fe's Mössbauer splittings were mostly 1.6 to 3 times too large."}, "notes": ["The gradients are for atoms at rest. Vzz is the tensor's principal value of largest size. A coupling is the size of eQVzz/h, for the isotope's tabulated quadrupole moment Q (Stone, IAEA, INDC(NDS)-0833, 2021).", "The remaining notes are on the crystal's structure and ground state.", "r²SCAN can give a metal moments that are too large, or that the real one lacks, and can choose the wrong order.", "r²SCAN's large moments on Mn made several metals' volumes over 5% too large in our tests."], "caution": "Some of these results are doubtful; see the notes after them.", "structure": {"cell": {"a": 6.368, "b": 3.899, "c": 7.251}, "sites": [["Mn", "4c", 0.0241, 0.25, 0.1736], ["Ru", "4c", 0.1556, 0.25, 0.5595], ["As", "4c", 0.277, 0.25, 0.8718]], "relaxed_in": "r²SCAN", "starting_structure": "a calculated one from the Open Quantum Materials Database"}, "values": {"sites": {"Mn": {"Vzz_1e21_V_per_m2": -1.51, "asymmetry": 0.52, "isotope": "55Mn", "quadrupole_coupling_size_MHz": 12.1, "highest_NQR_line_MHz": 3.46}, "Ru": {"Vzz_1e21_V_per_m2": -3.06, "asymmetry": 0.59, "isotope": "101Ru", "quadrupole_coupling_size_MHz": 34.0, "highest_NQR_line_MHz": 9.63}, "As": {"Vzz_1e21_V_per_m2": 8.99, "asymmetry": 0.57, "isotope": "75As", "quadrupole_coupling_size_MHz": 67.6, "highest_NQR_line_MHz": 35.5}}}, "ground_state": {"method": "r²SCAN", "program": "dft", "energy_above_hull_meV_per_atom": 23, "magnetic_order": "antiferromagnetic"}, "notes_on_the_results": {"notes": ["By Löwdin's projections, As's p orbital along the axis of Vzz holds 1.23 electrons, and the two across it 1.27 each on average. These counts move charge from anions to cations, so they compare only between sites with like neighbours, and to about 0.03 electron. In our tests an imbalance of under 0.2 electron followed the gradient poorly.", "At Mn and Ru, a coarser mesh of k-points may change the gradient by up to a quarter, or by 0.04 × 10²¹ V/m² where it is small.", "The gradients are those of the magnetic state, whose order, uneven filling of the orbitals or slight distortion can give a site a gradient or an asymmetry that the structure's symmetry forbids. Where it makes a site's atoms differ, the largest is given. Vzz runs from +8.62 to +8.99 at As and from −1.51 to −1.40 at Mn. An NQR line leaves out the hyperfine field of that order, which would split it.", "The remaining notes are on the crystal's structure and ground state.", "The crystal lies 23 meV per atom above another structure of this formula, a measured one (COD 1008987) in space group P-62m.", "The ground state's bands, in r²SCAN, touch or overlap only slightly, and that functional can close a real gap."]}, "run_times": {"this_property": ["r²SCAN single point with electric field gradients, 2 runs (24 atoms, spin-polarised): 2.5 min (240 k-points) and 7.7 min (550 k-points) on 16 vCPUs (Intel Xeon).", "r²SCAN single point (24 atoms, 264 k-points, spin-polarised): 1.9 min on 16 vCPUs (AMD EPYC).", "Together these used 3.2 vCPU-hours."]}}